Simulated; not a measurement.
{"formula": "Au2(Se2O5)(SeO3)2", "space_group": "C2/c", "property": "point defect", "of": {"defect": "interstitial Cu"}, "method": {"name": "r²SCAN supercell at one k-point, searched from several starting structures in PBEsol, relaxed in VASP, given its energies by single points in our DFT code, corrected for its size, and set against HSE06's band edges", "program": "VASP 6.6.1 for the supercells' structures, with our DFT code for their energies, our DFT code for the band edges and the permittivity, our DFT code for the search for higher spins, and pydefect 0.10.1 for the correction", "known_error": "Twenty-nine levels of Ti to Cu, nearly all in tetrahedral semiconductors, were 0.2 eV from measured ones on average, but both in gaps of over 3.5 eV were 0.8 too high; formation energies were 0.5 eV off for Schottky and Frenkel pairs, nearly all in halides, and a like calculation of neutral oxygen vacancies was 0.8 eV off. All those tests but the oxygen vacancies' had VASP's energies for the supercells, and not our DFT code's. For those energies the cells weren't relaxed again in our DFT code, which would usually change the energies only slightly. A capture's relaxation and emission peak are more sensitive to that."}, "notes": ["Charges from +3 to −1 were calculated, in a supercell of 102 atoms whose images lie 12.0 Å apart. There, at one mean-value k-point, away from Γ, VASP relaxed 13 defect structures with PBEsol, and then, with r²SCAN, the best at each charge that the defect held. A relaxation stops, often at its first step in the second functional, once it is predicted to gain under 4 meV more in the first or 8 meV in the second, and that gain is counted. One that runs out of steps may have up to 50 meV left. The size correction (after Kumagai and Oba) uses a static permittivity of 5.4 to 10.7 by axis.", "Where Cu has a partly filled d or f shell, its levels are less sure, since r²SCAN misplaces such a shell.", "The remaining notes are on the crystal's structure and ground state.", "In our tests on compounds of Rh, Ir, Pd, Pt or Au with oxygen or a halogen, the gap in r²SCAN was typically 30 to 50% narrower than HSE06's, which may itself be too wide."], "caution": "Some of these results are doubtful; see the notes after them.", "values": {"host_band_gap_eV": 2.98, "stable_charges": [2, 1, 0], "further_charges_may_be_stable": true, "transition_levels": [{"charges": "+2/+1", "above_valence_band_eV": 1.02, "below_conduction_band_eV": 1.96}, {"charges": "+1/0", "above_valence_band_eV": 2.18, "below_conduction_band_eV": 0.8}], "formation_energy_with_fermi_level_at_valence_band_top_eV": {"+2": -0.99, "+1": 0.03, "0": 2.2}, "formation_energy_with_fermi_level_in_mid_gap_eV": 1.52, "growth_for_these_energies": {"chemical_potentials_from_elements_at_0_K_eV": {"Cu": -1.52}, "in_equilibrium_with": ["elemental Au", "solid SeO₂ from the Materials Project", "solid CuSe₂O₅ from the Materials Project"]}, "unpaired_electrons": {"+2": 1, "+1": 0, "0": 1}, "capture_of_a_carrier": {"charge_before": 2, "captures": "electron", "zero_phonon_line_eV": 1.96, "relaxation_energy_eV": 0.58, "mean_phonon_energy_meV": 40, "huang_rhys_factor": null, "classical_barrier_to_nonradiative_capture_eV": null, "emission_peak_if_radiative_eV": 1.39, "emission_width_at_300_K_eV": 0.44}}, "structure": {"cell": {"a": 20.503, "b": 4.189, "c": 13.412, "beta": 115.25}, "sites": [["Au", "4a", 0, 0, 0], ["Au", "4c", 0.25, 0.25, 0], ["Se", "8f", 0.0757, 0.2509, 0.2486], ["Se", "8f", 0.1675, 0.2377, 0.5877], ["O", "4e", 0, 0.0173, 0.25], ["O", "8f", 0.0342, 0.3575, 0.1096], ["O", "8f", 0.0966, 0.0102, 0.499], ["O", "8f", 0.1285, 0.0451, 0.7537], ["O", "8f", 0.1772, 0.4122, 0.4777], ["O", "8f", 0.2337, 0.0501, 0.1243]], "relaxed_in": "r²SCAN", "starting_structure": "a measured one from the Crystallography Open Database"}, "ground_state": {"method": "r²SCAN", "program": "our DFT code", "energy_above_hull_meV_per_atom": 0, "magnetic_order": "none"}, "notes_on_the_results": {"notes": ["Aligned by the mean electrostatic potential, HSE06's valence-band top lies 0.64 eV below r²SCAN's, and its conduction-band bottom 0.46 eV above r²SCAN's, whose gap is 1.88 eV with the supercell's settings. These values leave out spin–orbit coupling, which widens the ground state's gap by 0.05 eV. Unless it is said below, a deep level stays put while those edges move, so its depth changes by that edge's shift.", "The formation energies and levels are from single points in our DFT code with r²SCAN, at the same k-point, on the structures that VASP relaxed: the perfect cell's and the defect's at charges of +3, +2, +1, 0 and −1. The elements' energies are our DFT code's too, as the chemical potentials are. The structures, the spins, the orbitals that decide which states count and the relaxation that follows a capture are VASP's. So are r²SCAN's own gap and band edges above, and the energy by which the perfect crystal traps a carrier, which therefore compares only roughly with the energies here.", "It isn't known whether the defect can turn negative.", "At a charge of +1, it has 4 O at 2.08 to 2.20 Å. At a charge of 0, with one unpaired electron and 52% of the atoms' spin on one Au, it has 4 O at 2.03 to 2.14 Å. At a charge of +2, with one unpaired electron and 61% of the atoms' spin on one Cu, it has 4 O at 1.96 to 2.08 Å.", "By these energies the crystal can't form from O₂ at 1000 K and 1 bar (−1.10 eV for O), so the growth that needs the least of that gas is taken, whether or not it is the best. From its element at 0 K, whatever else that would form, it costs 1.52 eV less.", "Where a closed shell's last filled and first empty orbitals lay close in energy and were at least partly localised, our DFT code relaxed it in r²SCAN both without spin and as a triplet. For the charge of +3, where they lay 0.05 eV apart, the triplet puts a hole into the valence band, and so isn't counted as a state of the defect; its total energy is 0.31 eV lower than the closed shell's. With the true, wider gap the defect might hold such a triplet, so the spin at +3 is unsure in r²SCAN. For the charge of +1, where they lay 0.76 eV apart, the triplet lies 0.57 eV higher than the closed shell. No state with opposed spins and no net moment was sought.", "For the charge of +3 the higher spin is passed over only for how its spread carriers are counted. With the true, wider gap the defect might hold them otherwise than in r²SCAN, and that spin might then be the lower. So the energy at a charge of +3 turns on that, and isn't settled.", "At a charge of +2 the defect can capture an electron from the conduction-band bottom, which frees 1.96 eV. The atoms then move, by 10.8 amu^½ Å in mass-weighted distance, and give 0.58 eV to phonons, so the emission peaks at 1.39 eV. Of that relaxation, 0.13 eV is the correction for the cell's size, mostly for the ions' polarisation beyond it. The motion and its forces are only those within the cell. By the forces that set off that motion, the phonons' mean energy is 40 meV. That makes the band 0.36 eV wide at half its height in the cold, and 0.44 eV at 300 K. The classical barrier to capture and the Huang–Rhys factor are too sensitive to the small forces that were left on the initial structure to be given. Any error in HSE06's gap passes into these energies. Stiff modes rule the phonons' mean energy, and far softer ones the atoms' motion, so a Huang–Rhys factor made from that energy couldn't be trusted. This isn't the light of a transition within Cu's own d or f shells, which wasn't calculated. The electron is taken from its band's edge, though by this method it first traps itself in this crystal, by 0.47 eV, which would lower the zero-phonon line by as much. In our tests in GaN, this method's emission peaks were 0.15 to 0.9 eV too low.", "This method gives each carrier all of its band edge's move from r²SCAN to HSE06, or none of it, though a carrier may really take a part. Carriers that several atoms near the defect share are given none, which may leave the calculated state too low at a charge of +3 and +2. Carriers in a wide orbital are given all of it, which raises the calculated state by 0.5 eV at a charge of −1, and may be too much. So the energy at a charge of +3 or −1 turns on that, and isn't settled.", "These numbers aren't settled, and are only for information. With the Fermi level at the valence-band top, the formation energy came out at −0.58 eV at a charge of +3 and 5.66 eV at −1.", "With the Fermi level less than 0.50 eV above the valence-band top its energy is below zero, so it would form until it had pushed the Fermi level back.", "Each charge's spin was chosen at a k-point that splits degenerate levels, and in PBEsol unless another came close there or a triplet was run as above, so a higher one may be the true one. Only its likeliest places were calculated, so a lower one may have been missed. Only the nearest neighbours are listed, so longer bonds may be left out. HSE06 often makes so wide a gap too narrow, by a few tenths of an eV or, in the widest, by over 2 eV, so levels may lie further from one edge or both than is given, and one just inside the true gap may be missed. The edges' error also passes into the formation energies of charged states, and of those with a shallow or localised carrier."]}, "run_times": {"this_property": ["Our DFT code, r²SCAN single point (34 atoms, 24 k-points): 18 s on 4 vCPUs (AMD EPYC).", "Our DFT code, HSE06 single point with band energies (34 atoms, 24 k-points, bands at 3 k-points): 4.2 min on 32 vCPUs (AMD EPYC).", "Our DFT code, r²SCAN single point with band energies (34 atoms, 48 k-points, bands at 4 k-points): 16 s on 16 vCPUs (AMD EPYC).", "Our DFT code, r²SCAN DFPT Γ-point phonons, permittivity and Born charges with their ground state (34 atoms, 40 k-points, further k-points of its own for the field's response): 3.6 min on 16 vCPUs (AMD EPYC).", "pydefect, finite-size charge corrections, 19 runs: 2 to 4 s each on 4 vCPUs, summing to 46 s.", "Our DFT code, r²SCAN relaxation of a supercell's atoms, to compare its spins, 2 runs (103 atoms, 1 k-point): 5.1 min (5 steps) and 14 min (8 steps) on 4 vCPUs (Intel Xeon).", "Our DFT code, r²SCAN relaxation of a supercell's atoms, to compare its spins, 2 runs (103 atoms, 1 k-point, spin-polarised): 8.1 min (9 steps) and 14 min (11 steps) on 16 vCPUs (Intel Xeon).", "Our DFT code, r²SCAN single point, 6 runs (1 k-point): from 38 s (102 atoms) to 4.8 min (103 atoms, spin-polarised, charged cell) on 4 vCPUs (Intel Xeon), summing to 17 min.", "Its runs, timed or not, include those on the perfect crystal, and any on an element, but not those behind its hull of competing phases."]}}